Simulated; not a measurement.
{"formula": "Sb2OS2", "space_group": "Cmc2_1", "property": "band gap", "method": {"name": "HSE06, without phonons or spin–orbit coupling, but for the values that name the coupling", "program": "dft", "known_error": "In our tests on 150 semiconductors to which it gave 1 to 4 eV, HSE06 missed the measured gap by 0.3 eV on average, and was up to about 1 eV too narrow in ionic ones."}, "notes": ["The change that spin–orbit coupling makes to the gap is from HSE06 made self-consistent with it.", "Coordinates of k are in the reciprocal axes of the conventional cell."], "caution": "The crystal's structure or ground state is in some doubt; see the notes after the results.", "values": {"band_gap_eV": 1.07, "gap_type": "direct", "valence_top_at": "zone-boundary point k = (0, 1, 0)", "conduction_bottom_at": "zone-boundary point k = (0, 1, 0)", "least_direct_gap_eV": 1.07, "band_gap_with_spin_orbit_eV": 1.03, "least_direct_gap_with_spin_orbit_eV": 1.03}, "structure": {"cell": {"a": 3.825, "b": 15.995, "c": 6.991}, "sites": [["Sb", "4a", 0, 0.0709, 0], ["Sb", "4a", 0, 0.3425, 0.1204], ["O", "4a", 0, 0.1052, 0.7084], ["S", "4a", 0, 0.3073, 0.4821], ["S", "4a", 0, 0.4695, 0.8745]], "relaxed_in": "r²SCAN+rVV10", "starting_structure": "a calculated one from the Alexandria database"}, "ground_state": {"method": "r²SCAN+rVV10", "program": "dft", "energy_above_hull_meV_per_atom": 102, "band_gap_eV": 0.73, "band_gap_with_spin_orbit_eV": 0.7, "magnetic_order": "none"}, "notes_on_the_results": {"notes": ["The remaining notes are on the crystal's structure and ground state.", "The crystal lies 102 meV per atom above another structure of this formula, a measured one (COD 9009342) in space group P-1."]}, "run_times": {"this_property": ["HSE06 single point with band energies (10 atoms, 80 k-points, bands at 1 k-point): 27 s on 16 vCPUs (Intel Xeon).", "HSE06 single point (10 atoms, 36 k-points): 13 s on 16 vCPUs (Intel Xeon).", "HSE06+SOC single point (10 atoms, 36 k-points): 1.7 min on 16 vCPUs (Intel Xeon).", "Together these used 38 vCPU-minutes."]}}